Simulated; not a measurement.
{"formula": "MgCo3FeO8", "space_group": "C2/m", "property": "a calculation that gave no result", "of": {"calculation": "the spins' linear response", "settings": {"transition": "Curie", "functional": "r2SCAN"}}, "method": {"name": "the spins' linear response, for the crystal as relaxed in r²SCAN+U (U = 2.3 eV on Co and 2.5 eV on Fe)", "program": "dft"}, "notes": ["The remaining notes are on the crystal's structure and ground state.", "In our tests on oxides, the gap in r²SCAN with a U missed measured ones by 0.5 eV on average, and was about as often too wide as too narrow.", "r²SCAN+U can choose the wrong magnetic order, or give one to a crystal that really has none."], "structure": {"cell": {"a": 9.888, "b": 5.68, "c": 5.836, "beta": 123.64}, "sites": [["Mg", "2a", 0, 0, 0], ["Co", "2c", 0, 0, 0.5], ["Co", "4f", 0.25, 0.25, 0.5], ["Fe", "2d", 0, 0.5, 0.5], ["O", "4i", 0.2313, 0, 0.6907], ["O", "4i", 0.2541, 0, 0.2892], ["O", "8j", 0.0221, 0.2378, 0.2922]], "relaxed_in": "r²SCAN+U (U = 2.3 eV on Co and 2.5 eV on Fe)", "starting_structure": "a calculated one from the Materials Project"}, "ground_state": {"method": "r²SCAN+U", "program": "dft", "energy_above_hull_meV_per_atom": 100, "magnetic_order": "ferrimagnetic"}, "notes_on_the_results": {"notes": ["The calculation in r²SCAN gave no ordering temperature. The response leaves out the U with which the crystal was relaxed. In this calculation its electrons settled in a metallic state, which is probably not their lowest, so there are no values.", "The remaining notes are on the crystal's structure and ground state.", "The crystal's structure is within 0.1 Å of space group R-3m."]}, "run_times": {"this_calculation": ["r²SCAN single point (13 atoms, 5×5×5 k-mesh, spin-polarised, light settings): 26 s on 16 vCPUs (AMD EPYC)."]}}